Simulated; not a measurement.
{"material": "Rh(001) on CaTiO₃(100) (orthorhombic perovskite structure)", "family": "metal films on oxides and halides", "design": {"metal": "Rh(001)", "substrate": "CaTiO3(100)"}, "interface": "Rh(001) on CaTiO₃(100) (orthorhombic perovskite structure)", "metal_structure": "fcc", "model": "A clean film on a clean face, at 0 K. It is strained to a common cell with at least six of its atoms to a layer, and never to a smaller one or a multiple of that, even where the two lattices match, so it usually meets the face at many different sites. The work of adhesion is the work to part them, or twice the metal's surface energy if that is less. The contact angle follows from it by the Young–Dupré equation.", "method": "r²SCAN+rVV10 with PAW at 450 eV, in the DFT code. The learned potential PET-MAD searched for the face's reconstruction and the film's placing, and DFT relaxed the lowest that it found, with the ceramic's lower half held and the film's outer layers rigid. There is no dipole correction. Each material's crystal and surface energy, and an insulator's band edges, were calculated once beforehand, and aren't among this design's timed runs.", "check_against_measurements": {"summary": "The work of adhesion was compared with published wetting, mostly read at second hand (Harding 1970, Ogino 1973, Li 1992, Gladkikh 2015, and others). Nearly all is of liquid drops, whose works were divided by 0.78, the median ratio of the liquids' measured tensions to the calculated surface energies. On 46 pairs, changes were 0.73 J/m² off, against 0.84 for predicting none, but changes of substrate alone were no better than predicting none, and Fe, Co and Ni on silica came out about 1 J/m² too low. So the least change is supported only for a change of metal. A single contact angle, fitted to all pairs, does better, at 0.60. Pairs that reacted in the laboratory were left out, though some are allowed here, such as Ti on MgO. The angle was not scored, and the height and the barrier are unchecked. Three pairs that were found later, on Y₂O₃ and BaTiO₃, were missed by 0.4 to 0.6 J/m², and leave those figures nearly as they are. Only 16 of the listed crystals were compared, so the rest are unchecked, as are films of Sb, Bi and compounds.", "properties": {"work of adhesion": {"bar": "missed, with an error in a change of 0.73 J/m² where at most 0.45 was allowed, and 73% of signs right where 80% were needed", "least_change_taken_as_resolved": "0.8 J/m²"}}, "failed": {"a work of adhesion's change between two substrates": "an error in a change of 0.68 J/m², against a bar of 0.45 and 0.60 for predicting no change"}}, "known_limit": "The work to part is the strained film's, while the metal's surface energy is the unstrained one. The contact angle, the cap on the work of adhesion and any interface energy therefore mix the two, and may be biased where the strain changes the film's area by over 5%, as it does in this cell. The size of that bias wasn't calculated.", "warnings": ["A barrier below about 1 eV may be no barrier at all, since r²SCAN's Fermi level stops near its own conduction edge, which lies up to 0.8 eV below HSE06's.", "There is no Hubbard U, and no spin unless the metal is a magnet, so electrons that pass to the oxide's cations are poorly described."], "caution": "Some of these results are doubtful; see the notes after them.", "work_of_adhesion_J_per_m2": 1.43, "work_to_part_J_per_m2": 1.43, "work_to_part_before_sides_relax_J_per_m2": 1.82, "work_to_part_by_PET_MAD_J_per_m2": 1.13, "contact_angle_degrees": 122, "metal_surface_energy_J_per_m2": 3.08, "ceramic_surface_energy_mean_of_both_faces_J_per_m2": 1.37, "first_layer_above_highest_ceramic_atom_angstrom": 1.83, "first_layer_to_nearest_ceramic_atom": {"Rh–O": {"least_angstrom": 2.08, "mean_angstrom": 2.47}, "Rh–Ca": {"least_angstrom": 3.0, "mean_angstrom": 3.25}, "Rh–Ti": {"least_angstrom": 3.02, "mean_angstrom": 3.31}}, "in_the_top_angstrom_of_a_cell_of_the_bare_face": "4 O, 1 Ca and 2 Ti", "area_angstrom2": 40.7, "film_principal_strains": [-0.0013, -0.0533], "angle_as_laid_between_film_shortest_in_plane_bond_and_face_shortest_repeat_degrees": 0.0, "k_mesh": [5, 4, 1], "electron_barrier_with_HSE06_edges_eV": 0.47, "ceramic_HSE06_gap_on_its_mesh_eV": 3.94, "barrier_range_over_the_middle_atoms_eV": 0.39, "barrier_definition": "The bulk's HSE06 conduction edge, lined up on the electrostatic potential at the slab's middle atoms, less the slab's r²SCAN+rVV10 Fermi level. The range is the span of those atoms' line-ups. That span is between single sites of a thin, relaxed slab, and isn't the mean's error. In 173 test designs the innermost atoms alone moved the mean by at most about 0.25 eV.", "bulk_HSE06_and_r2SCAN_edges_seconds_on_16_CPUs": 83, "crystals": ["CaTiO₃ is indexed in Pnma, with a = 5.435 Å, b = 7.608 Å, c = 5.350 Å, as DFT relaxed it. It started from the Crystallography Open Database's entry 1567488, which PET-MAD relaxed first."], "structure_relaxed_by_PET_MAD": {"cell_angstrom": [[0.0, 5.35, 0.0], [-7.608, 0.0, 0.0], [0.0, 0.0, 28.82]], "elements": ["O", "O", "Ca", "O", "Ti", "Ti", "O", "Ca", "O", "O", "O", "O", "Ca", "O", "Ti", "Ti", "O", "Ca", "O", "O", "O", "O", "Ca", "O", "Ti", "Ti", "O", "Ca", "O", "O", "O", "O", "Ca", "O", "Ti", "Ti", "O", "Ca", "O", "O", "Rh", "Rh", "Rh", "Rh", "Rh", "Rh", "Rh", "Rh", "Rh", "Rh", "Rh", "Rh", "Rh", "Rh", "Rh", "Rh", "Rh", "Rh", "Rh", "Rh", "Rh", "Rh", "Rh", "Rh"], "positions_angstrom": [[-3.908, 1.726, 5.5], [-7.503, 1.726, 5.5], [-1.901, 2.681, 6.242], [-5.705, 4.988, 6.15], [-7.523, 0.257, 6.456], [-3.887, 0.257, 6.456], [-1.902, 0.121, 6.401], [-5.705, 2.774, 6.592], [-3.572, 3.74, 7.515], [-0.231, 3.74, 7.515], [-4.096, 1.06, 8.074], [-7.314, 1.06, 8.074], [-1.902, 5.338, 8.905], [-5.706, 3.09, 9.055], [-0.005, 2.808, 9.106], [-3.799, 2.808, 9.106], [-1.902, 2.283, 9.19], [-5.706, 0.095, 9.478], [-3.496, 4.233, 10.292], [-0.308, 4.233, 10.292], [-4.098, 1.555, 10.801], [-7.312, 1.555, 10.8], [-1.902, 2.756, 11.553], [-5.705, 4.957, 11.853], [-7.604, 0.105, 11.933], [-3.806, 0.102, 11.933], [-1.9, 0.397, 11.998], [-5.704, 2.678, 12.104], [-3.471, 3.71, 13.016], [-0.332, 3.712, 13.017], [-4.009, 1.045, 13.558], [-7.4, 1.046, 13.559], [-1.901, 0.065, 14.401], [-5.704, 2.884, 14.489], [-0.03, 2.822, 14.605], [-3.768, 2.82, 14.607], [-1.899, 2.309, 14.975], [-5.704, 0.05, 14.889], [-3.702, 4.389, 15.57], [-0.099, 4.387, 15.577], [-7.06, 1.177, 17.568], [-4.318, 1.178, 17.566], [-9.495, 2.336, 17.208], [-7.092, 3.829, 17.483], [-4.281, 3.831, 17.482], [-9.485, 5.041, 17.415], [-8.24, 2.525, 19.495], [-5.69, 2.57, 19.355], [-3.141, 2.526, 19.495], [-8.219, -0.144, 19.543], [-5.688, -0.136, 19.421], [-3.157, -0.143, 19.538], [-6.957, 1.188, 21.426], [-4.422, 1.188, 21.426], [-9.493, 1.188, 21.426], [-6.957, 3.863, 21.426], [-4.422, 3.863, 21.426], [-9.493, 3.863, 21.426], [-8.225, 2.525, 23.32], [-5.69, 2.525, 23.32], [-3.154, 2.525, 23.32], [-8.225, -0.15, 23.32], [-5.69, -0.15, 23.32], [-3.154, -0.15, 23.32]]}, "structure_relaxed_by_DFT": {"cell_angstrom": [[0.0, 5.35, 0.0], [-7.608, 0.0, 0.0], [0.0, 0.0, 28.82]], "elements": ["O", "O", "Ca", "O", "Ti", "Ti", "O", "Ca", "O", "O", "O", "O", "Ca", "O", "Ti", "Ti", "O", "Ca", "O", "O", "O", "O", "Ca", "O", "Ti", "Ti", "O", "Ca", "O", "O", "O", "O", "Ca", "O", "Ti", "Ti", "O", "Ca", "O", "O", "Rh", "Rh", "Rh", "Rh", "Rh", "Rh", "Rh", "Rh", "Rh", "Rh", "Rh", "Rh", "Rh", "Rh", "Rh", "Rh", "Rh", "Rh", "Rh", "Rh", "Rh", "Rh", "Rh", "Rh"], "positions_angstrom": [[-3.908, 1.726, 5.5], [-7.503, 1.726, 5.5], [-1.901, 2.681, 6.242], [-5.705, 4.988, 6.15], [-7.523, 0.257, 6.456], [-3.887, 0.257, 6.456], [-1.902, 0.121, 6.401], [-5.705, 2.774, 6.592], [-3.572, 3.74, 7.515], [-0.231, 3.74, 7.515], [-4.096, 1.06, 8.074], [-7.314, 1.06, 8.074], [-1.902, 5.338, 8.905], [-5.706, 3.09, 9.055], [-0.005, 2.808, 9.106], [-3.799, 2.808, 9.106], [-1.902, 2.283, 9.19], [-5.706, 0.095, 9.478], [-3.496, 4.233, 10.292], [-0.308, 4.233, 10.292], [-4.108, 1.562, 10.773], [-7.299, 1.563, 10.773], [-1.901, 2.771, 11.565], [-5.705, 4.957, 11.829], [-7.595, 0.114, 11.935], [-3.814, 0.112, 11.936], [-1.901, 0.431, 11.973], [-5.703, 2.677, 12.123], [-3.46, 3.753, 13.013], [-0.343, 3.754, 13.013], [-4.046, 1.086, 13.536], [-7.364, 1.087, 13.536], [-1.902, 0.077, 14.33], [-5.705, 2.999, 14.473], [-0.027, 2.84, 14.619], [-3.774, 2.839, 14.622], [-1.9, 2.317, 14.919], [-5.705, 0.026, 14.882], [-3.639, 4.434, 15.548], [-0.165, 4.433, 15.554], [-7.061, 1.191, 17.498], [-4.316, 1.191, 17.497], [-9.494, 2.358, 17.13], [-7.072, 3.834, 17.425], [-4.3, 3.834, 17.426], [-9.486, 5.039, 17.302], [-8.24, 2.516, 19.442], [-5.689, 2.551, 19.299], [-3.138, 2.516, 19.442], [-8.228, -0.158, 19.452], [-5.687, -0.135, 19.337], [-3.145, -0.157, 19.449], [-6.956, 1.183, 21.341], [-4.42, 1.183, 21.341], [-9.492, 1.183, 21.341], [-6.956, 3.858, 21.341], [-4.42, 3.858, 21.341], [-9.492, 3.858, 21.341], [-8.224, 2.52, 23.235], [-5.688, 2.52, 23.235], [-3.152, 2.52, 23.235], [-8.224, -0.155, 23.235], [-5.688, -0.155, 23.235], [-3.152, -0.155, 23.235]]}, "notes_on_the_results": {"warnings": ["The first layer's atoms have moved sideways against one another by 0.6 Å in rms, so that layer has turned or rearranged under the rest of the film, and the results are for that structure. In PET-MAD this placing takes 1.13 J/m² to part, against a median of 0.91 for all 16."]}, "run_times": ["search of a film's placings with PET-MAD (64 atoms): 63 s on 16 vCPUs (AMD EPYC).", "r²SCAN+rVV10 relaxation of a slab, 5 runs (24 to 64 atoms): 28 to 114 s each on 16 vCPUs (AMD EPYC).", "r²SCAN+rVV10 levels of a slab (64 atoms): 76 s on 16 vCPUs (AMD EPYC)."]}